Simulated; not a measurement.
{"formula": "NpB2C", "space_group": "R-3m", "property": "magnetic ground state among collinear orders", "method": {"name": "r²SCAN", "program": "dft", "known_error": "On compounds of Ce, Yb and the actinides in our tests, it told rightly whether a magnet has a net moment or is an antiferromagnet in 29 of 41, and gave moments to 30 of 43 that have no magnetic order."}, "notes": ["The moments are spins alone, and a site's is that within a sphere whose radius is about 0.4 of its atom's shortest bond.", "A label such as Np1 counts that element's sites, in the structure's order.", "The values with spin–orbit coupling rest on a further run, with no atom moved and the spins started along c. All the others leave it out.", "A partly filled 5f shell has several states in r²SCAN, and a calculation can end in one that is up to 0.1 eV per atom above the lowest, with another gap and another ranking of the magnetic orders. In our tests, r²SCAN's volumes for metals with moments on uranium, plutonium or americium ran from 6% too small to 15% too large.", "The moments on neptunium are the spins alone, without the orbital moment, which opposes the spin and is usually as large or larger. The real moments on neptunium, and their order, may be quite different, and in many such metals they vanish.", "The fillings of the 5f orbitals in these states weren't compared, so some of the difference between them may not be a coupling of the spins.", "DFT can miss strong correlation in the 5f bands of neptunium, so the real states at the Fermi level may be quite different.", "r²SCAN can give a metal moments that are too large, or that the real one lacks, and can choose the wrong order."], "caution": "Some of these results are doubtful; see the notes after them.", "structure": {"cell": {"a": 6.566, "c": 10.968}, "sites": [["Np", "3a", 0, 0, 0], ["Np", "6c", 0, 0, 0.3133], ["B", "18g", 0.2739, 0, 0.5], ["C", "9d", 0.5, 0, 0.5]], "relaxed_in": "r²SCAN", "starting_structure": "a calculated one from the Materials Project"}, "values": {"magnetic_order": "antiferromagnetic", "kind_of_order_is_decided_in_this_method": true, "net_moment_μB_per_formula_unit": 0.0, "site_moments_μB": {"Np1": [3.07, -3.07], "Np2": [2.92, -2.92]}, "with_spin_orbit": {"sizes_of_spin_moments_μB": {"Np": {"from": 2.68, "to": 2.85}}}, "without_it_on_the_same_k_points": {"sizes_of_spin_moments_μB": {"Np": {"from": 2.92, "to": 3.07}}}, "list_of_orders": [{"order": "the ground state's order (spins opposed in all of the Np1–Np2 pairs at 3.39 Å and 1/3 at 3.81 Å)", "energy_meV_per_magnetic_atom": -36}, {"order": "spins opposed in none of the Np1–Np2 pairs at 3.39 Å and 2/3 at 3.81 Å", "energy_meV_per_magnetic_atom": -27}, {"order": "spins opposed in none of the Np1–Np2 pairs at 3.39 Å and all at 3.81 Å", "energy_meV_per_magnetic_atom": -25}, {"order": "spins opposed in all of the Np1–Np2 pairs at 3.39 Å and all at 3.81 Å", "energy_meV_per_magnetic_atom": -12.6}, {"order": "parallel spins", "energy_meV_per_magnetic_atom": 0}]}, "measured": ["The measured magnetic order is antiferromagnetic, by magnetic susceptibility and heat capacity, on a polycrystal, at low temperature (Klimczuk et al., arXiv:1512.04141, 2015).", "A real order can be non-collinear, or repeat over a longer distance than any of the few arrangements that are calculated."], "ground_state": {"method": "r²SCAN", "program": "dft", "energy_above_hull_meV_per_atom": 0}, "notes_on_the_results": {"notes": ["By their coarse meshes of k-points, the list's energies can be several meV off.", "Spins are opposed in all of the Np1–Np2 pairs at 3.44 Å and in 1/3 at 3.80 Å. The spins form (012) layers 1.0 to 1.5 Å apart, three up and three down.", "This is the lowest state found from nine collinear starts. The list's distances and energies, per Np, are from rougher runs with fewer k-points, on the structure relaxed from parallel spins. With the two compared states relaxed and with the full k-points, this state lies 44 meV per Np below parallel spins. The list leaves out further states, from −11.4 up.", "In its magnetic order, a distortion shifts atoms by up to 0.02 Å, which is averaged out in the structure that is given."]}}